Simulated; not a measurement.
{"formula": "Rb2Cu2PuS4", "space_group": "C2/m", "property": "Bader charges", "method": {"name": "r²SCAN, with Bader's analysis of the density", "program": "our DFT code", "known_error": "In our tests on over 100 crystals, our DFT code's and VASP's mean charges of an element differed by 0.01 e in the median, and by about 0.3 e at most, in perchlorates, where our DFT code's match a calculation with all the electrons."}, "notes": ["Sites are numbered by element in the order of the structure's list, and are given only where an element's atoms differ by 0.05 e or more.", "A Bader charge is not an oxidation state: in a salt it's usually smaller, and in an alloy it also counts how the atoms share the space.", "Our own script averages the atoms' charges, and gives any maximum of the density on a bond between two like atoms of a non-metal or metalloid to those atoms.", "The values leave out spin–orbit coupling.", "The remaining notes are on the crystal's structure and ground state.", "A partly filled 5f shell has several states in r²SCAN, and a calculation can end in one that is up to 0.1 eV per atom above the lowest, with another gap and another ranking of the magnetic orders.", "r²SCAN puts the filled 5f levels of plutonium too high and the empty ones too low, so the real gap may be much wider than r²SCAN's.", "The ground state's band edges weren't searched for again with spin–orbit coupling, so its gap with that may be too wide. The ground state's two gaps alone don't show whether spin–orbit coupling has inverted the bands.", "With spin–orbit coupling a gap in r²SCAN is usually too narrow, unless the bands are inverted, so it needn't be nearer the real one than the gap without.", "r²SCAN can choose the wrong magnetic order, or give one to a crystal that really has none."], "caution": "The crystal's structure or ground state is in some doubt; see the notes after the results.", "structure": {"cell": {"a": 14.458, "b": 3.993, "c": 7.775, "beta": 109.19}, "sites": [["Rb", "4i", 0.1368, 0, 0.5611], ["Cu", "4i", 0.3199, 0, 0.0171], ["Pu", "2a", 0, 0, 0], ["S", "4i", 0.1974, 0, 0.1598], ["S", "4i", 0.4774, 0, 0.2231]], "relaxed_in": "r²SCAN", "starting_structure": "a calculated one from the Alexandria database"}, "values": {"mean_charges_e": {"Rb": 0.81, "Cu": 0.49, "Pu": 1.89, "S": -1.12}, "charges_of_unlike_sites_e": {"S1": -1.08, "S2": -1.16}, "mean_basin_volumes_Å3": {"Rb": 27.1, "Cu": 13.2, "Pu": 18.8, "S": 28.2}}, "ground_state": {"method": "r²SCAN", "program": "our DFT code", "energy_above_hull_meV_per_atom": 0, "magnetic_order": "antiferromagnetic", "kind_of_order_is_decided_in_this_method": false}, "notes_on_the_results": {"notes": ["The remaining notes are on the crystal's structure and ground state.", "The ground state's moments on plutonium are the spins alone, without the orbital moments that spin–orbit coupling brings. The real moments on plutonium, and their order, may be quite different, or they may vanish.", "The magnetic order is undecided, since the lowest states are too close to rank with confidence.", "The gap depends on the order: in r²SCAN and on the same k-points, another state, with a net moment of 4.0 μB per formula unit, has a gap that is 0.11 eV narrower."]}, "run_times": {"this_property": ["Our DFT code, r²SCAN single point with Bader charges (36 atoms, 72 k-points, spin-polarised): 6.2 min on 16 vCPUs (Intel Xeon)."]}}